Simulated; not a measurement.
{"formula": "ZrO2", "space_group": "Pca2_1", "property": "orbital make-up of the electronic states", "method": {"name": "r²SCAN, with Löwdin's projections of the states", "program": "our DFT code", "known_error": "In our tests on 61 crystals, our DFT code and VASP agreed within 0.05 eV on a centre and 1 point on a share nine times in ten, but another choice of orbitals often changes a share by 10 to 60% of itself, and typically moves a centre by 0.1 eV, or by 0.3 for an early metal's d and 0.7 for a metal's p."}, "notes": ["Our DFT code projects the states on free atoms' orbitals, made orthogonal by Löwdin's method, and our own script averages over energy, so counts and shares are approximate.", "A shell's centre is the mean energy of the middle 80% of its filled states, over all its element's atoms, and its marks are the means around their 10% and 90% points. Its count includes its share of the bonds, so a formally empty shell has one too.", "What a shell has below the lowest energy that is counted, as in the 2s bands of N, O and F, is left out, so its count can be short.", "Energies are from the valence-band top, and states are counted down to −12 eV. A shell may have gaps between its marks, so its centre is a mean and needn't be a level. Weight in a distant band can pull a mark far out, and the centre too.", "The shares of the highest filled and the lowest empty state are means over any states that are degenerate with them. Those within 0.3 eV can differ, since a flatter band nearby can outweigh that state.", "The rest of the states lies in shells that aren't named, such as most elements' outer s, or in no orbital, as between the atoms. Most metals' empty p shells aren't projected on, so their neighbours' counts and shares take in part of that weight.", "The remaining notes are on the crystal's structure and ground state.", "The gap in r²SCAN is typically 20 to 30% too narrow, by our tests."], "values": {"filled_shells": {"Zr 4d": {"electrons_per_atom": 1.7, "centre_eV": -3.31, "lower_mark_eV": -4.6, "upper_mark_eV": -1.3}, "O 2p": {"electrons_per_atom": 4.9, "centre_eV": -2.3, "lower_mark_eV": -4.3, "upper_mark_eV": -0.6}}, "shares_within_0.3_eV_of_the_valence_band_top_percent": {"O 2p": 96, "Zr 4d": 3, "the rest": 2}, "shares_within_0.3_eV_of_the_conduction_band_bottom_percent": {"Zr 4d": 89, "O 2p": 8, "the rest": 3}, "shares_of_the_highest_filled_state_percent": {"O 2p": 98, "Zr 4d": 1, "the rest": 1}, "shares_of_the_lowest_empty_state_percent": {"Zr 4d": 89, "O 2p": 7, "the rest": 4}}, "structure": {"cell": {"a": 5.287, "b": 5.073, "c": 5.098}, "sites": [["Zr", "4a", 0.0306, 0.2335, 0], ["O", "4a", 0.1341, 0.4322, 0.3584], ["O", "4a", 0.2294, 0.9636, 0.7512]], "relaxed_in": "r²SCAN", "starting_structure": "a calculated one from the Materials Project"}, "ground_state": {"method": "r²SCAN", "program": "our DFT code", "energy_above_hull_meV_per_atom": 17, "magnetic_order": "none"}, "notes_on_the_results": {"notes": ["The remaining notes are on the crystal's structure and ground state.", "The crystal lies 17 meV per atom above another structure of this formula, a measured one (COD 2300296) in space group P2_1/c."]}, "run_times": {"this_property": ["Our DFT code, r²SCAN single point with density of states (12 atoms, 5×5×5 k-mesh, 11×11×11 k-mesh for the density of states): 21 s on 16 vCPUs (Intel Xeon)."]}}